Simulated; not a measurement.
{"formula": "TaS2", "space_group": "R3m", "property": "magnetic ground state among collinear orders", "method": {"name": "r²SCAN+rVV10", "program": "dft", "known_error": "On insulators without a U in our tests, it told rightly whether a magnet has a net moment or is an antiferromagnet in 124 of 135, missed measured ordered moments by 0.4 μB on average, and gave an order to 9 of 22 that really have none."}, "notes": ["The moments are spins alone, and a site's is that within a sphere whose radius is about 0.4 of its atom's shortest bond.", "The values with spin–orbit coupling rest on a further run, with no atom moved and the spins started along c. All the others leave it out.", "The magnetic orders were compared without spin–orbit coupling, which is strong on Ta, and can change which is lowest."], "caution": "Some of these results are doubtful; see the notes after them.", "structure": {"cell": {"a": 3.323, "c": 18.478}, "sites": [["Ta", "3a", 0, 0, 0], ["S", "3a", 0, 0, 0.2491], ["S", "3a", 0, 0, 0.4178]], "relaxed_in": "r²SCAN+rVV10", "starting_structure": "a calculated one from the Materials Project"}, "values": {"magnetic_order": "antiferromagnetic", "kind_of_order_is_decided_in_this_method": true, "net_moment_μB_per_formula_unit": 0.0, "site_moments_μB": {"Ta": [0.32, -0.32, 0.09, -0.09]}, "with_spin_orbit": {"sizes_of_spin_moments_μB": {"Ta": {"from": 0.09, "to": 0.31}}}, "without_it_on_the_same_k_points": {"sizes_of_spin_moments_μB": {"Ta": {"from": 0.09, "to": 0.32}}}, "list_of_orders": [{"order": "the ground state's order (spins opposed in all of the Ta–Ta pairs at 5.76 Å and all at 6.44 Å)", "energy_meV_per_magnetic_atom": -29}, {"order": "spins opposed in none of the Ta–Ta pairs at 5.76 Å and all at 6.44 Å (0.3 μB on Ta)", "energy_meV_per_magnetic_atom": -0.1}, {"order": "parallel spins", "energy_meV_per_magnetic_atom": 0}, {"order": "no moments", "energy_meV_per_magnetic_atom": 35}]}, "ground_state": {"method": "r²SCAN+rVV10", "program": "dft", "energy_above_hull_meV_per_atom": 0}, "notes_on_the_results": {"notes": ["By their coarse meshes of k-points, the list's energies can be several meV off.", "Spins are parallel out to 3.32 Å, and opposed in all of the Ta–Ta pairs at 5.76 Å and in all at 6.45 Å. The spins form alternating (011) layers, 1.9 Å apart.", "This is the lowest state found from six collinear starts. The list's distances and energies, per magnetic atom, are from rougher runs with fewer k-points, on the structure relaxed from parallel spins. With the two compared states relaxed and with the full k-points, this state lies 33 meV per magnetic atom below parallel spins. The atoms that count as magnetic here are half of the Ta.", "In its magnetic order, a distortion shifts atoms by up to 0.01 Å, which is averaged out in the structure that is given.", "Calculated moments can open a gap as narrow as this crystal's in one that is really a metal, as r²SCAN's do in TaSe₂, though a real gap may also be wider."]}}